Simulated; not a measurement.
{"formula": "GaAlO3", "space_group": "Pna2_1", "property": "point defect", "of": {"defect": "interstitial Al"}, "method": {"name": "r²SCAN supercell at one k-point, searched from several starting structures in PBEsol, corrected for its size, and set against HSE06's band edges", "program": "VASP 6.6.1, with our DFT code for the band edges and the permittivity, and pydefect 0.10.1 for the correction"}, "notes": ["Charges from +4 to +1 were calculated, in a supercell of 80 atoms whose images lie 9.8 Å apart. There, at one mean-value k-point, away from Γ, VASP relaxed 20 defect structures with PBEsol, and then, with r²SCAN, the best at each charge that the defect held. A relaxation stops, often at its first step in the second functional, once it is predicted to gain under 4 meV more in the first or 8 meV in the second, and that gain is counted. One that runs out of steps may have up to 50 meV left. The size correction (after Kumagai and Oba) uses a static permittivity of 13.6 to 15.5 by axis.", "The remaining notes are on the crystal's structure and ground state.", "The gap in r²SCAN is typically 20 to 30% too narrow, by our tests."], "caution": "Some of these results are doubtful; see the notes after them.", "structure": {"cell": {"a": 4.94, "b": 8.513, "c": 9.063}, "sites": [["Ga", "4a", 0.1811, 0.1495, 0], ["Ga", "4a", 0.1848, 0.8421, 0.1862], ["Al", "4a", 0.1787, 0.4659, 0.2016], ["Al", "4a", 0.1888, 0.1576, 0.4093], ["O", "4a", 0.0175, 0.6793, 0.0592], ["O", "4a", 0.0301, 0.3359, 0.0597], ["O", "4a", 0.0372, 0.0126, 0.5605], ["O", "4a", 0.1491, 0.8308, 0.8223], ["O", "4a", 0.1511, 0.5073, 0.7909], ["O", "4a", 0.1685, 0.155, 0.7954]], "relaxed_in": "r²SCAN", "starting_structure": "a calculated one from the Materials Project"}, "values": {"host_band_gap_eV": 5.28, "stable_charges": [3, 2], "further_charges_may_be_stable": true, "transition_levels": [{"charges": "+3/+2", "above_valence_band_eV": null, "below_conduction_band_eV": null}], "formation_energy_with_fermi_level_at_valence_band_top_eV": {"+3": -6.94, "+2": null}, "formation_energy_with_fermi_level_in_mid_gap_eV": 0.98, "growth_for_these_energies": {"favours_the_defect": "most", "chemical_potentials_from_elements_at_0_K_eV": {"Al": -3.23}, "in_equilibrium_with": ["the phases into which the crystal would decompose, in its place", "solid Al₂O₃ from the Materials Project", "solid Ga₂O₃ from the Materials Project", "solid GaO from our own calculations"]}, "opposite_growth": {"chemical_potentials_from_elements_at_0_K_eV": {"Al": -6.62}, "in_equilibrium_with": ["the phases into which the crystal would decompose, in its place", "O₂ gas at 1000 K and 1 bar", "solid Al₂O₃ from the Materials Project"], "adds_to_formation_energy_eV": 3.39}, "unpaired_electrons": {"+3": 0, "+2": 1}}, "ground_state": {"method": "r²SCAN", "program": "our DFT code", "energy_above_hull_meV_per_atom": 30, "magnetic_order": "none"}, "notes_on_the_results": {"notes": ["Aligned by the mean electrostatic potential, HSE06's valence-band top lies 0.87 eV below r²SCAN's, and its conduction-band bottom 0.26 eV above r²SCAN's, whose gap is 4.15 eV with the supercell's settings. Unless it is said below, a deep level stays put while those edges move, so its depth changes by that edge's shift.", "It isn't known whether the defect can turn negative.", "At a charge of +3, it has 6 O at 1.77 to 2.08 Å, and 2 Ga atoms have moved 1.4 to 1.6 Å away from it. At a charge of +2 the defect has the localised electron. It is shared by two Ga, which close from 2.64 to 2.46 Å and hold 29% and 15% of its orbital.", "At a charge of +1 it or the atoms near it can rearrange, but the best such structure that was found misses being stable by 0.27 eV where it comes nearest: it has 6 O at 1.78 to 2.09 Å, and one Ga atom has moved 1.7 Å away from it.", "These energies put the crystal 30 meV per atom above its competing phases of other formulas, which is within the functional's error, so it is taken as level with them, which narrows the chemical potentials' range or fixes them. From its element at 0 K, whatever else that would form, it costs 3.23 eV less.", "The following capture's numbers are only for information, and aren't settled, since the energy of one of its two charges isn't. At a charge of +2 the defect can capture a hole from the valence-band top, which frees 4.61 eV. The atoms then move, and give 2.26 eV to phonons, so the emission peaks at 2.36 eV. Of that relaxation, 0.48 eV is the correction for the cell's size, mostly for the ions' polarisation beyond it. The motion and its forces are only those within the cell. By the forces that set off that motion, the phonons' mean energy is 57 meV, and so the Huang–Rhys factor is 40. That makes the band 0.84 eV wide at half its height in the cold, and 0.94 eV at 300 K. The two states' parabolas cross 0.61 eV up, which is the classical barrier to capture without light. Any error in HSE06's gap passes into these energies.", "At charges of +3 and +1, six of the structures began with this Al exchanged with a nearby Ga. Low-lying results were relaxed at neighbouring charges too. The promising ones were relaxed with r²SCAN too, and were to count only where they lay over 0.05 eV below the best other structure. In VASP's runs with r²SCAN, those led to a lower structure than the rest of the search did, by 0.47 eV at +3. At +3 this Al shares a site with one Ga, 2.67 Å away. No barrier between the forms was calculated, so a higher one may persist, with other levels. With a shallow or a trapped carrier, the defect keeps the form that it has at the charge which binds that carrier. Once this Al has the site of one Ga, and that atom lies about 3.2 Å away or more, the two are taken as separate defects, and aren't counted here. Those may together cost less.", "Where this defect's charge is +3, an atom has left its site, or a carrier lies some way off, so the defect has no clear centre. The size correction's point charge is then put at whichever of several places, among the defect's parts, makes the correction largest. One point charge describes so extended a defect only roughly, so that energy and its levels are less sure.", "These further numbers aren't settled. By r²SCAN's own states, at +3 and +1, without the trapped one, (+3/+1) lies 0.25 eV below the conduction-band bottom.", "At a charge of +2 the electron is loosely trapped. In our tests such ones came out up to 1.1 eV deeper than in HSE06, so that charge's energy and levels aren't settled. Whether a charge more negative than +2 is stable isn't known, since that turns on an energy that this method can't give.", "These numbers aren't settled, and are only for information. With the Fermi level at the valence-band top, the formation energy came out at −2.33 eV at a charge of +2, 2.86 eV or less at +1 and 8.12 eV or less at 0. A bound isn't a run's energy, but that of the next charge with a weakly bound carrier added. A localised carrier's energy is from an orbital of the distorted cell without it, and moves with its band edge from r²SCAN to HSE06. Counted from the valence-band top, the runs put the level (+3/+2) at 4.61 eV.", "O₂ is taken as no richer than at 1000 K and 1 bar, and all else is at 0 K. With the Fermi level less than 2.31 eV above the valence-band top its energy is below zero, so it would form until it had pushed the Fermi level back.", "The size correction reaches 1.6 eV, so the energy at a charge of +3 is less sure. Only its likeliest places were calculated, so a lower one may have been missed. Only the nearest neighbours are listed, so longer bonds may be left out. HSE06 often makes so wide a gap too narrow, by a few tenths of an eV or, in the widest, by over 2 eV, so levels may lie further from one edge or both than is given, and one just inside the true gap may be missed. The edges' error also passes into the formation energies of charged states, and of those with a shallow or localised carrier.", "Another form of this crystal is 3 meV per atom lower, so this one may be unstable to a distortion that this supercell can't hold."], "on_the_method": {"known_error": "This sort of defect wasn't checked systematically, but donors' levels deeper than 0.1 eV were 0.4 eV from measured ones on average, and anion vacancies' 0.6 eV; formation energies were 0.5 eV off for Schottky and Frenkel pairs, nearly all in halides, and a like calculation of neutral oxygen vacancies was 0.8 eV off."}}, "run_times": {"this_property": ["Our DFT code, r²SCAN single point (40 atoms, 24 k-points): 20 s on 4 vCPUs (AMD EPYC).", "Our DFT code, HSE06 single point with band energies (40 atoms, 16 k-points, bands at 1 k-point): 2.2 min on 16 vCPUs (AMD EPYC).", "Our DFT code, r²SCAN single point with band energies (40 atoms, 54 k-points, bands at 4 k-points): 14 s on 16 vCPUs (AMD EPYC).", "Our DFT code, r²SCAN DFPT Γ-point phonons, permittivity and Born charges with their ground state (40 atoms, 24 k-points, further k-points of its own for the field's response): 2.5 min on 16 vCPUs (AMD EPYC).", "pydefect, finite-size charge corrections, 32 runs: 2 to 4 s each on 4 vCPUs, summing to 86 s.", "Its runs, timed or not, include those on the perfect crystal, and any on an element, but not those behind its hull of competing phases."]}}